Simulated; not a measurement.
{"formula": "CrRh3Ir12", "space_group": "P4/mmm", "property": "Bader charges", "method": {"name": "r²SCAN, with Bader's analysis of the density", "program": "our DFT code", "known_error": "In our tests on over 100 crystals, our DFT code's and VASP's mean charges of an element differed by 0.01 e in the median, and by about 0.3 e at most, in perchlorates, where our DFT code's match a calculation with all the electrons."}, "notes": ["Sites are numbered by element in the order of the structure's list, and are given only where an element's atoms differ by 0.05 e or more.", "A Bader charge is not an oxidation state: in a salt it's usually smaller, and in an alloy it also counts how the atoms share the space.", "Our own script averages the atoms' charges, and gives any maximum of the density on a bond between two like atoms of a non-metal or metalloid to those atoms.", "Electrons between the atoms, as in an electride, count as an atom's unless the density has a maximum there.", "The values leave out spin–orbit coupling.", "The remaining notes are on the crystal's structure and ground state.", "r²SCAN puts the magnetic metals Cr, Fe and Co too low in energy beside many of their compounds, so one that has been made can seem unstable, most of all where that element is among its competing phases.", "r²SCAN can give a metal moments that are too large, or that the real one lacks, and can choose the wrong order."], "values": {"mean_charges_e": {"Cr": 1.15, "Rh": 0.16, "Ir": -0.14}, "charges_of_unlike_sites_e": {"Ir1": -0.31, "Ir2": -0.05, "Ir3": -0.08, "Ir4": -0.23, "Ir5": -0.05}, "mean_basin_volumes_Å3": {"Cr": 8.7, "Rh": 12.7, "Ir": 14.8}}, "structure": {"cell": {"a": 3.826, "c": 15.307}, "sites": [["Cr", "1a", 0, 0, 0], ["Rh", "1b", 0, 0, 0.5], ["Rh", "2g", 0, 0, 0.2515], ["Ir", "1c", 0.5, 0.5, 0], ["Ir", "1d", 0.5, 0.5, 0.5], ["Ir", "2h", 0.5, 0.5, 0.2484], ["Ir", "4i", 0, 0.5, 0.1228], ["Ir", "4i", 0, 0.5, 0.3745]], "relaxed_in": "r²SCAN", "starting_structure": "a calculated one from the Alexandria database"}, "ground_state": {"method": "r²SCAN", "program": "our DFT code", "energy_above_hull_meV_per_atom": 16, "magnetic_order": "antiferromagnetic"}, "run_times": {"this_property": ["Our DFT code, r²SCAN single point with Bader charges (32 atoms, 576 k-points, spin-polarised): 3.6 min on 16 vCPUs (AMD EPYC)."]}}